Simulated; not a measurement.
{"formula": "Rb4HgBi2", "space_group": "R-3m", "property": "lattice thermal conductivity", "of": {"temperature_K": 600}, "method": {"name": "the phonons' Boltzmann equation with three-phonon, four-phonon and isotope scattering, and wave-like tunnelling between branches, on forces from r²SCAN+rVV10", "program": "The DFT code, phono3py 4.13 and FourPhonon 1.3, with our own scripts for the force constants", "known_error": "In our tests near 300 K, some in PBEsol, crystals that were too anharmonic for this method or had imaginary modes came out at 0.3 to 4 times the measured value."}, "notes": ["The crystal is taken as perfectly ordered, and any mixing of its elements on one kind of site, as in a solid solution, would usually lower the conductivity, and greatly if their masses differ widely.", "An element's sites are numbered in the order in which the structure lists them.", "Wavevectors q are in the reciprocal axes of the conventional cell.", "The vibrations are calculated without spin–orbit coupling, which can shift them with such heavy atoms.", "The remaining notes are on the crystal's structure and ground state.", "The ground state's two gaps alone don't show whether spin–orbit coupling has inverted the bands.", "Without spin–orbit coupling, the gap in r²SCAN+rVV10 of a compound of Pb, Bi or Po can be far wider than the real one, as it is in PbTe and Bi₂Te₃.", "With spin–orbit coupling a gap in r²SCAN+rVV10 is usually too narrow, unless the bands are inverted, so it needn't be nearer the real one than the gap without."], "caution": "Some of these results are doubtful; see the notes after them.", "structure": {"cell": {"a": 6.275, "c": 30.921}, "sites": [["Rb", "6c", 0, 0, 0.2076], ["Rb", "6c", 0, 0, 0.3792], ["Hg", "3a", 0, 0, 0], ["Bi", "6c", 0, 0, 0.0886]], "relaxed_in": "r²SCAN+rVV10", "starting_structure": "a calculated one from the Open Quantum Materials Database"}, "values": {"conductivity_W_per_m_K": null}, "ground_state": {"method": "r²SCAN+rVV10", "program": "dft", "energy_above_hull_meV_per_atom": 0, "magnetic_order": "none"}, "notes_on_the_results": {"notes": ["The conductivity isn't settled, since in displacements as large as thermal motion's at 600 K the cubic forces are 43.6% of the harmonic ones, and we trust force constants of the lattice at rest only up to 30%. The fitted force constants give no imaginary phonon.", "Its phonons' widths are on average 11.7% of their frequencies, where we trust this perturbation theory only up to 8%. Without four-phonon scattering, whose calculated rates are unsure once they are so high, the mean width would be 7.2%. The solution itself came to 0.27 W/(m K), as a mean over directions. That and the figures below may be far off, and count as no values. In our tests, crystals that were too anharmonic mostly came out at 0.4 to 0.9 times their measured conductivities, but CuI at 4 times. The force constants were fitted to the forces in 114 randomly displaced supercells, with Born charges found by perturbation theory with r²SCAN.", "By direction, the solution came to 0.27 W/(m K) in the plane of a and b, and 0.26 along c.", "The heat capacity is 0.82 MJ/(m³ K). In displacements as large as classical thermal motion's, the cubic forces are 44% of the harmonic ones. The strongest bonds set that figure, which says little of a loosely held atom. Over all the modes, most of which carry little heat, the phonons' widths are on average 11.7% of their frequencies, and would be 7.2% without four-phonon scattering. Four-phonon collisions make 26% of the scattering of those that carry the heat.", "Half of the heat is carried by phonons below 18 cm⁻¹, and nine tenths below 35, in a spectrum that reaches 167 and whose widest gap runs from 110 to 160. Half is carried by free paths of over 6.2 nm, in modes that hold 1.6% of the heat capacity. Half is carried by phonons that are faster than 1.1 km/s, and half by those that live longer than 4.7 ps. These medians follow whichever modes still carry the heat, so more scattering can raise them.", "By frequency, in steps of 10 cm⁻¹ from zero, the shares of the heat are 21, 38, 26, 6, 1 and 2%, with 5% above 60. By branch, counted from the lowest at each wavevector, the first 6 carry 24, 27, 20, 11, 7 and 2%, and the other 15 together 8%.", "These are the 8 modes with the largest shares of the heat on this mesh of 1,521 wavevectors, each with its number of equivalent wavevectors, its frequency, speed and lifetime, and their joint share: branch 3 at q = (1/13, 0, 0), ×6, 10 cm⁻¹, 2.0 km/s, 25 ps, 4.8%; branch 2 at q = (1/13, 0, 0), ×6, 5 cm⁻¹, 1.1 km/s, 57 ps, 3.4%; branch 3 at q = (1/13, 0, 1/3), ×6, 11 cm⁻¹, 1.9 km/s, 17 ps, 2.2%; branch 3 at q = (0, 0, 1/3), ×2, 9 cm⁻¹, 2.5 km/s, 29 ps, 2.2%; branch 3 at q = (0, 1/13, 1/3), ×6, 11 cm⁻¹, 1.9 km/s, 15 ps, 2.0%; branch 2 at q = (1/13, 1/13, 1/3), ×12, 10 cm⁻¹, 1.6 km/s, 13 ps, 1.9%; branch 1 at q = (1/13, 0, 0), ×6, 3 cm⁻¹, 0.73 km/s, 61 ps, 1.6%; branch 1 at q = (0, 1/13, 1/3), ×6, 6 cm⁻¹, 1.1 km/s, 35 ps, 1.5%. The modes nearest Γ also stand for the longer waves that the mesh misses, so their shares, and those of the lowest frequencies, depend on the mesh. The four-phonon rates are sampled at random, so the lifetime and share of a mode that is scattered mostly that way can be far off.", "It would be 31% higher without four-phonon scattering, the same with one isotope of each element, and 1% lower by relaxation times, which treat every collision as resisting the flow. Tunnelling between modes gives 26% of it, or 0.07 W/(m K), which is left out of the shares of the heat above. Our own correction for the longest sound waves, which phono3py's mesh samples poorly, gives 7% of the conductivity. In grains of 100 nm, whose walls scatter every phonon, it is 0.24 W/(m K), or 89% as much. That includes 0.07 W/(m K) of tunnelling, which was calculated again with the walls' scattering added to the modes' widths. Of the heat in those grains, tunnelling aside, half is carried below 19 cm⁻¹ and nine tenths below 37, and the lowest three branches carry 68%. With tunnelling, the conductivity within such a grain is 0.24 W/(m K) along a, 0.24 along b and 0.24 along c. Tunnelling isn't calculated again for the mean values without four-phonon scattering and with one isotope of each element, but is held at 0.07 W/(m K).", "By the fitted force constants, the lowest optical mode at Γ is 17 cm⁻¹, moving the atoms mostly perpendicular to c, with 69% of its kinetic energy on Bi and 31% on Rb (18% on Rb1 and 13% on Rb2); and the lowest mode of the waves that double the cell, at q = (0, 0, 3/2), is 10 cm⁻¹, moving the atoms mostly perpendicular to c, with 64% of its kinetic energy on Bi and 36% on Rb (24% on Rb1 and 12% on Rb2). Under 40 cm⁻¹ the fit can be off by tens of cm⁻¹, and can hide a weak instability. A mode can be low because its atoms are heavy, so these shares needn't show which atom is held most loosely.", "At 600 K its phonons are strongly damped. Heat then also shifts their frequencies, which is left out, and can change the value by a third or more.", "A separate calculation of its harmonic spectrum, by frozen waves, found no imaginary mode at its own wavevectors."]}, "run_times": {"this_property": ["Drawing of randomly displaced supercells: 1 s on 4 vCPUs (Intel Xeon).", "r²SCAN+rVV10 single point, 94 runs: from 5 s (28 atoms, 6 k-points) to 38 s (35 atoms, 4 k-points) on 16 vCPUs, summing to 24 min.", "r²SCAN+rVV10 single point, 24 runs (21 atoms): from 21 s (6 k-points) to 33 s (2×2×2 k-mesh) on 4 vCPUs (Intel Xeon), summing to 11 min.", "r²SCAN DFPT permittivity and Born charges with their ground state (7 atoms, 108 k-points, further k-points of its own for the field's response): 35 s on 16 vCPUs (Intel Xeon).", "phono3py and FourPhonon, phonon Boltzmann transport with three-phonon scattering and randomly sampled four-phonon processes, after a fit of force constants to given forces (7 atoms, 1,521 three-phonon q-points): 4.8 min on 16 vCPUs (Intel Xeon).", "Together these used 8.7 vCPU-hours."]}}